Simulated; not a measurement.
{"formula": "HoWO4Cl", "space_group": "C2/m", "property": "dielectric response", "method": {"name": "r²SCAN perturbation theory, at 0 K", "program": "our DFT code", "known_error": "In our tests against measurements, in r²SCAN, electronic permittivities under 5, in transition metals' compounds, were typically 10% off (4 crystals), and static ones under 20 were 4% off (85, mostly measured at room temperature); in oxides with 4f in the core, three electronic ones were within 7% and four static ones under 30 were 1 to 22% off."}, "notes": ["The indices and the reflectance, at normal incidence, hold well below the gap and above the vibrations, and the polarisability is by Clausius and Mossotti's relation. A single permittivity is a mean over directions, and the single index and the reflectance follow from the mean electronic permittivity. The principal indices are listed lowest first, and the birefringence is their spread.", "Tensors have x along a and y in the plane of a and b, and a Born tensor is that of the atom at its site's listed position, with a row for each direction of the field. An element's sites are numbered in the structure's order.", "The listed frequencies are harmonic, at Γ and transverse, with each degenerate set given once. Stability away from Γ wasn't calculated.", "The values leave out spin–orbit coupling.", "The remaining notes are on the crystal's structure and ground state.", "Ho is calculated as trivalent, with its 4f electrons held in the core, so their moment and levels are left out. Its PAW file is pslibrary's, regenerated with an added f projector that was set by agreement with VASP.", "The gap in r²SCAN is usually too narrow, but the 4f levels that are left out, above all Pr's and Tb's, can really lie inside a wide gap, and make the real one narrower still.", "The ground state's values with spin–orbit coupling are our DFT code's without it, plus the changes that VASP finds in r²SCAN, since our DFT code can't add it with our PAW files that hold 4f electrons in the core."], "values": {"static_permittivity": 8.59, "electronic_permittivity": 3.38, "ionic_permittivity": 5.21, "refractive_index": 1.84, "principal_refractive_indices": [1.784, 1.851, 1.879], "birefringence": 0.095, "reflectance_below_the_gap": 0.087, "electronic_polarisability_Å3_per_formula_unit": 12.7, "static_permittivity_tensor": [[9.22, 0, -0.12], [0, 8.21, 0], [-0.12, 0, 8.35]], "electronic_permittivity_tensor": [[3.5, 0, 0.05], [0, 3.18, 0], [0.05, 0, 3.46]], "born_charges_e": [{"site": "Ho", "mean": 4.46, "tensor": [[4.74, 0, 0.09], [0, 4.24, 0], [0.09, 0, 4.4]]}, {"site": "W", "mean": 4.32, "tensor": [[4.38, 0, 0.16], [0, 3.96, 0], [-0.03, 0, 4.63]]}, {"site": "O1", "mean": -1.82, "tensor": [[-0.74, 0, -0.26], [0, -0.7, 0], [-0.25, 0, -4.01]]}, {"site": "O2", "mean": -1.86, "tensor": [[-3.69, 0, -0.91], [0, -0.71, 0], [-0.69, 0, -1.2]]}, {"site": "O3", "mean": -1.96, "tensor": [[-1.55, 0.83, 0.55], [0.83, -3.02, -0.78], [0.58, -0.54, -1.32]]}, {"site": "Cl", "mean": -1.18, "tensor": [[-1.6, 0, -0.19], [0, -0.76, 0], [-0.29, 0, -1.19]]}], "infrared_active_frequencies_cm-1": [68, 123, 133, 147, 148, 175, 213, 227, 231, 263, 277, 336, 339, 388, 788, 831, 913, 995], "permittivity_that_each_adds": [0.39, 0.41, 0.32, 0.48, 1.1, 0.81, 0.43, 0.09, 0.04, 0.09, 0.16, 0.05, 0.01, 0.08, 0.3, 0.24, 0.22, 0.01], "other_optical_frequencies_cm-1": [51, 80, 85, 102, 108, 112, 151, 158, 190, 208, 215, 236, 301, 308, 340, 369, 390, 835, 843, 868, 1004], "highest_polar_longitudinal_frequency_cm-1": 1009}, "structure": {"cell": {"a": 10.225, "b": 7.21, "c": 6.825, "beta": 107.63}, "sites": [["Ho", "4i", 0.2231, 0, 0.1132], ["W", "4i", 0.3631, 0, 0.7329], ["O", "4i", 0.297, 0, 0.4638], ["O", "4i", 0.4556, 0, 0.1937], ["O", "8j", 0.201, 0.3087, 0.1556], ["Cl", "4i", 0.0095, 0, 0.7648]], "relaxed_in": "r²SCAN", "starting_structure": "a calculated one from the Materials Project"}, "ground_state": {"method": "r²SCAN", "program": "our DFT code", "energy_above_hull_meV_per_atom": 0, "magnetic_order_without_4f_moments": "none"}, "notes_on_the_results": {"notes": ["Of the 5.21 that the ions add to the mean permittivity, 1.10 comes from the vibration at 148 cm⁻¹ (kinetic energy 60% Ho and 29% W), 0.81 from that at 175 cm⁻¹ (53% Cl and 34% Ho) and 0.48 from that at 147 cm⁻¹ (39% O, 38% Ho and 16% W). The lowest vibration that adds 0.1 or more is at 68 cm⁻¹ (68% Cl, 19% O and 13% W), and adds 0.39. The polar vibrations' mean frequency, weighted by what each adds and taken over inverse squares, is 146 cm⁻¹.", "The lowest optical vibration's kinetic energy is 69% Cl and 16% Ho, and the highest one's 100% O.", "The structure's symmetry forbids piezoelectricity."]}, "run_times": {"this_property": ["Our DFT code, r²SCAN DFPT Γ-point phonons, permittivity and Born charges with their ground state (14 atoms, 48 k-points): 6.3 min on 16 vCPUs (AMD EPYC)."]}}